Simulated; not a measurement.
{"formula": "FeCo3Si4", "space_group": "R3", "property": "surface energy and work function", "of": {"face": "(1 0 -1 1)", "terminations": ["Co, with Si at 0.10 Å beneath it as cut", "CoSi, with CoSi at 0.88 Å and FeSi at 2.21 Å beneath it as cut"]}, "method": {"name": "r²SCAN on a slab", "program": "dft"}, "notes": ["The cut breaks 25.8 Co–Si (2.28 to 2.44 Å), 15.5 Co–Co (2.65 to 2.74 Å), 5.2 Fe–Co (2.71 to 2.74 Å) and 5.2 Fe–Si (2.41 to 2.44 Å) bonds per nm², for the two new faces together.", "The slab's two sides differ, so its energy and stress are their means, and any pair of numbers is in the order of the terminations.", "The slab is bare and stoichiometric. A learned potential (PET-OMat) chose its cut and starting positions, from which r²SCAN relaxed it, with its middle held.", "The remaining notes are on the crystal's structure and ground state.", "r²SCAN puts the magnetic metals Cr, Fe and Co too low in energy beside many of their compounds, so one that has been made can seem unstable, most of all where that element is among its competing phases.", "r²SCAN can give a metal moments that are too large, or that the real one lacks, and can choose the wrong order."], "caution": "Some of these results are doubtful; see the notes after them.", "values": {"mean_surface_energy_J_per_m2": null, "work_function_eV": null}, "structure": {"cell": {"a": 6.225, "c": 7.638}, "sites": [["Fe", "3a", 0, 0, 0], ["Co", "9b", 0.0226, 0.7658, 0.4782], ["Si", "3a", 0, 0, 0.7033], ["Si", "9b", 0.1068, 0.3958, 0.9095]], "relaxed_in": "r²SCAN", "starting_structure": "a calculated one from the Open Quantum Materials Database", "slab": {"atoms": 96, "thickness_A": 13.2, "surface_cell": {"a": 6.22, "b": 12.46, "gamma": 90.0}}}, "ground_state": {"method": "r²SCAN", "program": "dft", "energy_above_hull_meV_per_atom": 10, "magnetic_order": "antiferromagnetic"}, "notes_on_the_results": {"notes": ["The slab, or the cell that it's set against, may not have kept the crystal's state of spins and orbitals. So its figures are unreliable, and none is given as a value.", "The remaining notes are on the crystal's structure and ground state.", "In its magnetic order, a distortion shifts atoms by up to 0.02 Å, which is averaged out in the structure that is given."], "on_the_method": {"known_error": "None applies, since it gives no value."}}, "run_times": {"this_property": ["The learned potential PET-OMat, first guess at the structure, which DFT may not use (32 atoms): 10 s on 4 vCPUs (AMD EPYC).", "The learned potential PET-OMat, screening and relaxations of candidate slabs, 6 runs: from 7 s (at most 96 atoms) to 1.7 min (at most 96 atoms, 3 faces) on 16 vCPUs, summing to 5.8 min.", "r²SCAN relaxation in a fixed cell, 4 runs (spin-polarised, cell with vacuum): from 8.1 min (96 atoms, 18 k-points, 5 steps) to 21 min (128 atoms, 18 k-points, 9 steps) on 16 vCPUs (AMD EPYC), summing to 60 min.", "r²SCAN single point, 7 runs (spin-polarised): from 5.9 min (32 atoms, 675 k-points) to 24 min (128 atoms, 36 k-points, cell with vacuum) on 16 vCPUs (AMD EPYC), summing to 88 min.", "Together these used 41 vCPU-hours.", "These runs were for 4 cuts of its faces together."]}}